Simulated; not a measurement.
{"formula": "ZnInGaO4", "space_group": "R3m", "property": "point defect", "of": {"defect": "interstitial Na"}, "method": {"name": "DD-RSH-CAM supercell at one k-point, with the atoms relaxed from where r²SCAN left them after a search in PBEsol, and corrected for its size, with r²SCAN's changes of energy in a larger supercell of 175 atoms", "program": "VASP 6.6.1, with our DFT code for the band gap and the permittivities, and pydefect 0.10.1 for the correction", "known_error": "This sort of defect wasn't checked systematically, but donors' levels deeper than 0.1 eV were 0.4 eV from measured ones on average, and anion vacancies' 0.2 eV; those tests had no larger supercell and no relaxation in the hybrid. This method failed a later check on impurities of many sorts, though it would have passed without the cases in Ge. It missed 6 of 24 measured levels, and we allowed at most a fifth. With each missed one put at a band edge, it was off by 19% of the gap on average, and a guess of mid-gap by 28%. That leaves out 82 more, which it hadn't settled or hadn't been run for. Of the 17 in hosts other than Ge it missed 3, and was off by 14%, against that guess's 25%."}, "notes": ["Charges from +1 to −1 were calculated, in a supercell of 63 atoms whose images lie 9.9 Å apart. There, at one mean-value k-point, away from Γ, VASP relaxed 20 defect structures with PBEsol, and then, with r²SCAN, the best at each charge that the defect held. A relaxation stops, often at its first step in the second functional, once it is predicted to gain under 4 meV more in the first or 8 meV in the second, and that gain is counted. One that runs out of steps may have up to 50 meV left. The size correction (after Kumagai and Oba) uses a static permittivity of 9.4 to 13.0 by axis.", "Only its likeliest places were calculated, so a lower one may have been missed. Only the nearest neighbours are listed, so longer bonds may be left out.", "The remaining notes are on the crystal's structure and ground state.", "The gap of an oxide of Zn, Cd, In or tetravalent Sn in r²SCAN is often half the real one."], "caution": "Some of these results are doubtful; see the notes after them.", "structure": {"cell": {"a": 3.311, "c": 25.764}, "sites": [["Zn", "3a", 0, 0, 0], ["In", "3a", 0, 0, 0.2157], ["Ga", "3a", 0, 0, 0.4316], ["O", "3a", 0, 0, 0.0977], ["O", "3a", 0, 0, 0.3553], ["O", "3a", 0, 0, 0.5074], ["O", "3a", 0, 0, 0.9235]], "relaxed_in": "r²SCAN", "starting_structure": "a calculated one from the Materials Project"}, "values": {"host_band_gap_eV": 4.47, "stable_charges": [1, 0], "transition_levels": [{"charges": "+1/0", "above_valence_band_eV": 4.44, "below_conduction_band_eV": 0.03, "kind": "shallow donor"}]}, "ground_state": {"method": "r²SCAN", "program": "our DFT code", "energy_above_hull_meV_per_atom": 22, "magnetic_order": "none"}, "notes_on_the_results": {"notes": ["VASP then relaxed the perfect cell and two of the defect's structures in DD-RSH-CAM, on the same lattice. The perfect cell's atoms moved by up to 0.02 Å, which gained 0.05 eV, and the defect's structures were given the same moves beforehand. The valence-band top is the perfect cell's highest level, moved by r²SCAN's step from its k-point to the true top. The gap of 4.47 eV is DD-RSH-CAM's by our DFT code on r²SCAN's structure, plus the 0.05 eV by which relaxing widened it at the cell's k-point. DD-RSH-CAM's share of exact exchange falls from 100% at short range to 24% at long range, which is the inverse of the crystal's electronic permittivity, and is half way between at 0.3 Å.", "With r²SCAN, VASP also relaxed the states that are stable or nearly so in a larger supercell, of 175 atoms whose images lie 12.8 Å apart, and corrected them likewise. That changed their energies by −0.12 eV at +1. DD-RSH-CAM wasn't run in that cell, and its energies at those charges are given the same changes.", "As the Fermi level rises through the gap, the defect's charge goes from +1 to 0. (+1/0) is shallow: no deeper state of its electron was found, and a hydrogen-like model with a calculated band mass of 0.23 free-electron masses binds it by roughly 0.029 eV. No negative state was found to be stable in the gap.", "Counting from the valence-band top, the study from r²SCAN's energies, in HSE06's gap of 3.0 eV, has (+1/0) shallow, about 0.029 eV from the conduction-band bottom by a hydrogen-like model.", "At a charge of +1, it has 6 O at 2.16 to 2.39 Å and 3 Zn at 2.35 Å.", "In DD-RSH-CAM some of the charge is in a band at a charge of 0, so that state is left out.", "The defect's own relaxation in DD-RSH-CAM gained 0.03 eV at +1.", "These further numbers aren't settled. A state at a charge of 0 isn't counted, since some of the charge is in a band. If it is counted, then by DD-RSH-CAM's own states, at +1 and 0, (+1/0) lies 0.39 eV inside the conduction band. The energy of so spread an electron depends on the cell. At its one k-point, the perfect crystal's lowest empty level lies 0.98 eV above the conduction-band bottom, and the electron gains up to 0.48 eV by exchange with itself.", "A shallow level's depth isn't the hybrid's own, since the model takes its mass and permittivity from the study in r²SCAN. In our tests on nine oxides of Zn, Cd or main-group metals, DD-RSH-CAM's gap was always wider than the measured one, by 0.7 eV on average. So this gap may be too wide, and levels may lie nearer one edge or both than is given.", "The functionals r²SCAN, HSE06 and DD-RSH-CAM agree that this defect can turn positive (a donor level), and that it is stable at a charge of +1 and 0. A level counts here however deep it is, and needn't dope the crystal. The one level that can be compared is (+1/0): r²SCAN, HSE06 and DD-RSH-CAM make it shallow by the same hydrogen-like model, and differ by under 1% of the gap. These results aren't independent: each hybrid starts from r²SCAN's structures and spins and tries no other charge, and r²SCAN takes HSE06's band edges.", "Across a series of dopants between the atoms in this crystal, r²SCAN, HSE06 and DD-RSH-CAM agree on the trend of the levels that all three give as values. Among 9 dopants, 10 pairs of those levels have the same charges and lie at least 5% of the gap apart in some functional, and all three put 10 of these pairs in the same order. That leaves out any level that one of them doesn't settle, on which they may agree less. On whether a dopant can turn positive, negative, both or neither anywhere in the gap, they agree for 8 of the 9 whose stable charges all three give."]}, "run_times": {"this_property": ["Our DFT code, r²SCAN DFPT permittivity and Born charges with their ground state (7 atoms, 256 k-points, further k-points of its own for the field's response): 12 s on 16 vCPUs (AMD EPYC).", "Our DFT code, RPA@r²SCAN dielectric matrix at one q-point with its ground state (7 atoms, 16 k-points, 732 empty bands, 150 eV screening cutoff): 9 s on 4 vCPUs (AMD EPYC).", "Our DFT code, DD-RSH-CAM single point (7 atoms, 121 k-points): 15 s on 16 vCPUs (AMD EPYC).", "Our DFT code, DD-RSH-CAM's screened stand-in single point with band energies (7 atoms, 121 k-points, bands at 3 k-points): 36 s on 16 vCPUs (AMD EPYC).", "Our DFT code, r²SCAN single point (7 atoms, 121 k-points): 4 s on 4 vCPUs (AMD EPYC).", "Our DFT code, HSE06 single point with band energies (7 atoms, 121 k-points, bands at 3 k-points): 31 s on 16 vCPUs (AMD EPYC).", "Our DFT code, r²SCAN single point with band energies (7 atoms, 432 k-points, bands at 4 k-points): 5 s on 4 vCPUs (AMD EPYC).", "Our DFT code, r²SCAN DFPT Γ-point phonons, permittivity and Born charges with their ground state (7 atoms, 256 k-points, further k-points of its own for the field's response): 15 s on 16 vCPUs (AMD EPYC).", "pydefect, finite-size charge corrections, 22 runs: 2 to 4 s each on 4 vCPUs, summing to 53 s.", "Its runs, timed or not, include those on the perfect crystal, and the semilocal search for the defect's structures."]}}